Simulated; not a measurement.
{"formula": "KAg2PS4", "space_group": "I-42m", "property": "relaxed structure and ground state", "method": {"name": "MS2", "program": "VASP 6.6.1", "in_general": "The crystal is relaxed with density functional theory in VASP, a plane-wave PAW code, using MS2, a meta-GGA functional, with spin. DFT starts from a learned potential's guess (PET-MAD or PET-OMat) where that lies near the starting structure, and from the starting structure too where the guess goes far. A few collinear magnetic orders are tried wherever a moment survives, and the relaxation keeps the starting symmetry unless such an order lowers it. All this is at 0 K, for perfectly ordered crystals, without zero-point energy, spin–orbit coupling, a Hubbard U or long-range dispersion forces. VASP gives the energies, forces and stresses, and our own optimiser moves the atoms and the cell, with the stress corrected for the finite cutoff. In our tests, runs on one structure settled in states up to 0.17 eV per atom apart, and volumes were up to 8% too small."}, "structure": {"cell": {"a": 6.613, "c": 8.269}, "sites": [["K", "2a", 0, 0, 0], ["Ag", "4d", 0, 0.5, 0.25], ["P", "2b", 0, 0, 0.5], ["S", "8i", 0.1812, 0.1812, 0.3605]], "relaxed_in": "MS2", "starting_structure": "a measured one from the Crystallography Open Database", "before_relaxation": {"space_group": "I-42m", "cell": {"a": 6.647, "c": 8.169}, "sites": [["K", "2a", 0, 0, 0], ["Ag", "4d", 0, 0.5, 0.25], ["P", "2b", 0, 0, 0.5], ["S", "8i", 0.1813, 0.1813, 0.3602]]}}, "values": {"volume_Å3_per_atom": 22.6, "density_g_per_cm3": 3.8, "formation_energy_eV_per_atom": -0.491, "band_gap_eV": 1.56, "least_direct_gap_eV": 2.15, "magnetic_order": "none"}, "measured": ["Measured at an unlisted temperature: a = 6.647 Å and c = 8.169 Å (Wu and Bensch, Journal of Solid State Chemistry, 2008; COD 1509658). The relaxed volume is 0.2% larger. In the measured cell, the relaxed fractional coordinates put every atom within 0.01 Å of its measured place."], "notes_on_the_results": {"notes": ["Relaxed KAg₂PS₄: space group I-42m, 8 atoms in the primitive cell, 22.60 Å³ per atom, 3.80 g/cm³", "Neighbours: K has 8 S (4 at 3.20 and 4 at 3.43 Å) [KS₈ triangular dodecahedron]. Ag has 4 S at 2.59 Å [AgS₄, with angles of 97 and 139°]. P has 4 S at 2.05 Å. S has 1 P at 2.05 Å, 2 Ag at 2.59 Å and 2 K at 3.20 and 3.43 Å. The shortest K–Ag distance is 3.90 Å.", "Formation energy: −0.491 eV per atom, from bcc K (space group Im-3m), fcc Ag (space group Fm-3m), black P (space group Cmce; measured enthalpies usually start from red P or else from white P, which lies higher) and orthorhombic S₈ (space group Fddd).", "Magnetism: no moments survive from a start with parallel spins.", "Band gap (MS2): 1.56 eV, indirect, from the zone-boundary point k = (0, 0, 1) to Γ. The least direct gap is 2.15 eV, at the zone-boundary point k = (0, 0, 1). Here k is in the reciprocal axes of the conventional cell."]}, "run_times": {"this_calculation": ["VASP, MS2 single point, 2 runs (8 atoms): 97 s (3×3×3 k-mesh, spin-polarised, light settings) and 3.2 min (5×5×5 k-mesh) on 4 vCPUs (AMD EPYC).", "The learned potential PET-OMat, finite-difference Hessian to precondition DFT's relaxation (8 atoms): 10 s on 4 vCPUs (AMD EPYC).", "VASP, MS2 relaxation (8 atoms, 3×3×3 k-mesh, 3 steps): 4.2 min on 4 vCPUs (AMD EPYC).", "VASP, MS2 single point with band energies (8 atoms, 75 k-points, bands at 73 k-points): 9.1 min on 4 vCPUs (AMD EPYC).", "Together these used 73 vCPU-minutes."]}}